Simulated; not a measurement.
{"series": "Si(CH3)3(N(C(CH3)(NCH(CH3)2))(CH(CH3)2))* → iPr-amd* + Si(CH3)3* (iPr-amd is N,N'-diisopropylacetamidinate, C8H17N2), on the clean faces of conductors", "what_changes": "the face", "about": "These values are gathered from the members' own records, and the series may have further members that aren't given here. A pair of members is compared in the methods that have both. The methods disagree on it if two put it in opposite orders, each by more than any stated margin, and it's otherwise too close to tell if one is within that margin. Signs are counted likewise. A percentage is null where the mean size is within the margin. Agreement between methods doesn't show that they're right.", "quantities": [{"quantity": "the reaction's energy, in eV", "methods_and_checks": ["Plane-wave PAW DFT. rev-vdW-DF2 made the structures and vibrations, from starts that learned potentials proposed, and r²SCAN+rVV10, optB88-vdW and RPBE are single points on those structures. optB88-vdW is close kin to rev-vdW-DF2, so their agreement shows little, and RPBE has no dispersion, so it binds large fragments too weakly. A star marks what is adsorbed. Each fragment is alone in its cell on a clean face, where a film that grows is crowded and rough. Energies are electronic, with no zero-point energy unless they say so. Against 9 binding energies of H, O and small molecules on Ru, Rh and Ir, derived from measurements, the mean absolute error was 0.33 eV (29% of the mean size) in rev-vdW-DF2, 0.49 (43%) in r²SCAN+rVV10, 0.33 (29%) in optB88-vdW and 0.29 (25%) in RPBE. In rev-vdW-DF2, all of them were too strong. RPBE's error is mostly that of NH₃ and two alkanes, which it binds too weakly or not at all. In rev-vdW-DF2, 7 differences between them of over 0.2 eV (0.61 on average) were 25% off, and 100% had the right sign. So rev-vdW-DF2 missed our pass mark (0.2 eV and 25%, with differences under 50% off and 85% right in sign). Trends between faces are barely tested. No measured case had a halogen, a precursor or a large ligand, or was on Mo or a compound."], "members": [{"member": "Co(0001)", "note": "Si(CH3)3(N(C(CH3)(NCH(CH3)2))(CH(CH3)2))* is taken as it lands from the gas, with no full bond from its Si to the slab. A form with one may be much lower, and may be the one in which it lands on another face.", "rev-vdW-DF2": -1.12, "r²SCAN+rVV10": -1.33, "optB88-vdW": -0.91, "RPBE": -0.17}, {"member": "Cu(111)", "note": "Si(CH3)3(N(C(CH3)(NCH(CH3)2))(CH(CH3)2))* is taken as it lands from the gas, with no full bond from its Si to the slab. A form with one may be much lower, and may be the one in which it lands on another face.", "rev-vdW-DF2": -0.21, "r²SCAN+rVV10": -0.55, "optB88-vdW": -0.07, "RPBE": 0.53}], "agreement": {"margin": 0.05, "all methods but RPBE": {"on_each_member's_sign": {"agree": 2, "disagree": 0}, "on_each_pair's_order": {"agree": 1, "disagree": 0}}, "all methods": {"on_each_member's_sign": {"agree": 1, "disagree": 1}, "on_each_pair's_order": {"agree": 1, "disagree": 0}}, "r²SCAN+rVV10 against rev-vdW-DF2": {"on_each_member's_sign": {"agree": 2, "disagree": 0}, "on_each_pair's_order": {"agree": 1, "disagree": 0}, "mean_difference": -0.275, "mean_absolute_difference_as_percent_of_the_mean_size": 41.4, "mean_absolute_difference_in_changes_between_members_as_percent_of_their_mean_size": 14.3}, "optB88-vdW against rev-vdW-DF2": {"on_each_member's_sign": {"agree": 2, "disagree": 0}, "on_each_pair's_order": {"agree": 1, "disagree": 0}, "mean_difference": 0.175, "mean_absolute_difference_as_percent_of_the_mean_size": 26.3, "mean_absolute_difference_in_changes_between_members_as_percent_of_their_mean_size": 7.7}, "RPBE against rev-vdW-DF2": {"on_each_member's_sign": {"agree": 1, "disagree": 1}, "on_each_pair's_order": {"agree": 1, "disagree": 0}, "mean_difference": 0.845, "mean_absolute_difference_as_percent_of_the_mean_size": 127.1, "mean_absolute_difference_in_changes_between_members_as_percent_of_their_mean_size": 23.1}}}, {"quantity": "the barrier, as the rise from the reactants to the highest of them, the top and the products, in eV", "methods_and_checks": ["Plane-wave PAW DFT. rev-vdW-DF2 made the structures and vibrations, from starts that learned potentials proposed, and r²SCAN+rVV10, optB88-vdW and RPBE are single points on those structures. optB88-vdW is close kin to rev-vdW-DF2, so their agreement shows little, and RPBE has no dispersion, so it binds large fragments too weakly. A star marks what is adsorbed. Each fragment is alone in its cell on a clean face, where a film that grows is crowded and rough. Energies are electronic, with no zero-point energy unless they say so. Against 15 barriers of small molecules on Ru, Rh, Ir and NiAl, derived from measurements (three are those of functionals that match molecular beams, one of them RPBE), the mean absolute error was 0.41 eV (46% of the mean size) in rev-vdW-DF2, 0.50 (55%) in r²SCAN+rVV10, 0.35 (39%) in optB88-vdW and 0.16 (18%) in RPBE. On average rev-vdW-DF2 put the 7 from the gas 0.56 eV (77%) too low, the 5 splittings on the surface 0.29 eV (31%) too low and the 3 recombinations 0.28 eV (22%) too high. In rev-vdW-DF2, 29 differences between them of over 0.2 eV (0.87 on average) were 58% off, and 86% had the right sign. So rev-vdW-DF2 missed our pass mark (0.2 eV and 25%, with differences under 50% off and 85% right in sign). RPBE met it. Trends between faces are barely tested. No measured case had a halogen, a precursor or a large ligand, or was on Mo or a silicide."], "members": [{"member": "Co(0001)", "note": "Si(CH3)3(N(C(CH3)(NCH(CH3)2))(CH(CH3)2))* is taken as it lands from the gas, with no full bond from its Si to the slab. A form with one may be much lower, and may be the one in which it lands on another face.", "rev-vdW-DF2": 1.45, "r²SCAN+rVV10": 1.49, "optB88-vdW": 1.65, "RPBE": 3.07}, {"member": "Cu(111)", "note": "Si(CH3)3(N(C(CH3)(NCH(CH3)2))(CH(CH3)2))* is taken as it lands from the gas, with no full bond from its Si to the slab. A form with one may be much lower, and may be the one in which it lands on another face. The top moves an atom of the slab by 0.96 Å, so it doesn't simply lie on the face as that was cut.", "rev-vdW-DF2": 1.57, "r²SCAN+rVV10": 1.52, "optB88-vdW": 1.59, "RPBE": 2.6}], "agreement": {"margin": 0.05, "all methods but RPBE": {"on_each_member's_sign": {"agree": 2, "disagree": 0}, "on_each_pair's_order": {"agree": 0, "disagree": 1}}, "all methods": {"on_each_member's_sign": {"agree": 2, "disagree": 0}, "on_each_pair's_order": {"agree": 0, "disagree": 1}}, "r²SCAN+rVV10 against rev-vdW-DF2": {"on_each_member's_sign": {"agree": 2, "disagree": 0}, "on_each_pair's_order": {"agree": 0, "disagree": 0, "too_close_to_tell": 1}, "mean_difference": -0.005, "mean_absolute_difference_as_percent_of_the_mean_size": 3.0, "mean_absolute_difference_in_changes_between_members_as_percent_of_their_mean_size": 75.0}, "optB88-vdW against rev-vdW-DF2": {"on_each_member's_sign": {"agree": 2, "disagree": 0}, "on_each_pair's_order": {"agree": 0, "disagree": 1}, "mean_difference": 0.11, "mean_absolute_difference_as_percent_of_the_mean_size": 7.3, "mean_absolute_difference_in_changes_between_members_as_percent_of_their_mean_size": 150.0}, "RPBE against rev-vdW-DF2": {"on_each_member's_sign": {"agree": 2, "disagree": 0}, "on_each_pair's_order": {"agree": 0, "disagree": 1}, "mean_difference": 1.32, "mean_absolute_difference_as_percent_of_the_mean_size": 87.7, "mean_absolute_difference_in_changes_between_members_as_percent_of_their_mean_size": 491.7}}}]}